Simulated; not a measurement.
{"formula": "ScNi4B4", "space_group": "P4_2/nmc", "property": "Bader charges", "method": {"name": "r²SCAN, with Bader's analysis of the density", "program": "our DFT code", "known_error": "In our tests on over 100 crystals, our DFT code's and VASP's mean charges of an element differed by 0.01 e in the median, and by about 0.3 e at most, in perchlorates, where our DFT code's match a calculation with all the electrons."}, "notes": ["A Bader charge is not an oxidation state: in a salt it's usually smaller, and in an alloy it also counts how the atoms share the space.", "Our own script averages the atoms' charges, and gives any maximum of the density on a bond between two like atoms of a non-metal or metalloid to those atoms.", "Electrons between the atoms, as in an electride, count as an atom's unless the density has a maximum there."], "values": {"mean_charges_e": {"Sc": 1.7, "Ni": -0.07, "B": -0.36}, "mean_basin_volumes_Å3": {"Sc": 9.9, "Ni": 10.4, "B": 8.2}}, "structure": {"origin_choice": 2, "cell": {"a": 4.958, "c": 6.844}, "sites": [["Sc", "2a", 0.75, 0.25, 0.75], ["Ni", "8g", 0.25, 0.0014, 0.6147], ["B", "8g", 0.25, 0.0761, 0.9102]], "relaxed_in": "r²SCAN", "starting_structure": "a calculated one from the Alexandria database"}, "ground_state": {"method": "r²SCAN", "program": "our DFT code", "energy_above_hull_meV_per_atom": 48, "magnetic_order": "none"}, "run_times": {"this_property": ["Our DFT code, r²SCAN single point with Bader charges (18 atoms, 490 k-points): 62 s on 4 vCPUs (AMD EPYC)."]}}